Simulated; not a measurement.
{"formula": "BaVN3", "space_group": "Cmcm", "property": "orbital make-up of the electronic states", "method": {"name": "r²SCAN, with Löwdin's projections of the states", "program": "our DFT code", "known_error": "In our tests on 61 crystals, our DFT code and VASP agreed within 0.05 eV on a centre and 1 point on a share nine times in ten, but another choice of orbitals often changes a share by 10 to 60% of itself, and typically moves a centre by 0.1 eV, or by 0.3 for an early metal's d and 0.7 for a metal's p."}, "notes": ["Our DFT code projects the states on free atoms' orbitals, made orthogonal by Löwdin's method, and our own script averages over energy, so counts and shares are approximate.", "A shell's centre is the mean energy of the middle 80% of its filled states, over all its element's atoms, and its marks are the means around their 10% and 90% points. Its count includes its share of the bonds, so a formally empty shell has one too.", "What a shell has below the lowest energy that is counted, as in the 2s bands of N, O and F, is left out, so its count can be short.", "Energies are from the Fermi level, and states are counted down to −12 eV, or −17 for Ba 5p. A shell may have gaps between its marks, so its centre is a mean and needn't be a level. Weight in a distant band can pull a mark far out, and the centre too.", "Densities of states are of both spins, and are converged to about 5%, except beside narrow peaks and in dips. Those at the Fermi level are averaged over about 0.1 eV, so beside a steep edge they take in its tail.", "The rest of the states lies in shells that aren't named, such as most elements' outer s, or in no orbital, as between the atoms. Most metals' empty p shells aren't projected on, so their neighbours' counts and shares take in part of that weight.", "The empty d shell of Ba is projected on for the shares, and not for the counts.", "The d shell of Ba is wide enough to take in part of the neighbours' states, so its weight at the Fermi level can be too high.", "These states are calculated without spin–orbit coupling, which would split Ba 5p."], "caution": "The crystal's structure or ground state is in some doubt; see the notes after the results.", "structure": {"cell": {"a": 4.227, "b": 12.788, "c": 5.774}, "sites": [["Ba", "4c", 0, 0.363, 0.25], ["V", "4c", 0, 0.0862, 0.25], ["N", "4a", 0, 0, 0], ["N", "8g", 0.1571, 0.6711, 0.25]], "relaxed_in": "r²SCAN", "starting_structure": "a calculated one from the Open Quantum Materials Database"}, "values": {"filled_shells": {"Ba 5p": {"electrons_per_atom": 5.9, "centre_eV": -13.53, "lower_mark_eV": -14.0, "upper_mark_eV": -12.3}, "V 3d": {"electrons_per_atom": 3.4, "centre_eV": -3.87, "lower_mark_eV": -7.5, "upper_mark_eV": -1.1}, "N 2p": {"electrons_per_atom": 3.9, "centre_eV": -4.71, "lower_mark_eV": -7.4, "upper_mark_eV": -1.2}}, "states_at_the_fermi_level_per_eV_per_atom": 0.12, "mean_states_per_eV_per_atom_in_ranges_from_the_fermi_level": {"−1.5 to 0 eV": 0.32, "−0.3 to 0 eV": 0.13, "0 to 0.3 eV": 0.18, "0 to 1.5 eV": 0.34}, "shares_at_the_fermi_level_percent": {"V 3d": 67, "N 2p": 24, "Ba 5d": 4, "the rest": 5}, "states_at_the_fermi_level_per_eV_per_atom_of_its_element": {"Ba 5d": 0.023, "V 3d": 0.42, "N 2p": 0.051}}, "ground_state": {"method": "r²SCAN", "program": "our DFT code", "energy_above_hull_meV_per_atom": 65, "magnetic_order": "none"}, "notes_on_the_results": {"notes": ["Within 1.5 eV of the Fermi level the density of states, per eV and atom and averaged over about 0.1 eV, is highest (0.87) at +0.80 eV. It stays above half of that from +0.63 to +1.03 eV. Within 1.5 eV of the Fermi level it is lowest (0.094) at −0.05 eV.", "The remaining notes are on the crystal's structure and ground state.", "The ground state's bands, in r²SCAN, touch or overlap only slightly, and that functional can close a real gap."]}, "run_times": {"this_property": ["Our DFT code, r²SCAN single point with density of states, 2 runs (10 atoms, 486 k-points, 3,072-point k-mesh for the density of states): 23 to 24 s each on 16 vCPUs (AMD EPYC).", "Of these, the runs added for the analysis of the shells (methods run: r²SCAN) used 6.1 vCPU-minutes.", "Of these, the runs added for the analysis of the Fermi level (methods run: r²SCAN) used 6.4 vCPU-minutes.", "A calculation may also rest on runs that weren't added for it."]}}